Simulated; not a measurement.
{"film": "amorphous In–Ga–Zn oxide (In:Ga:Zn = 1:1:4)", "defect": "one H in an oxygen vacancy", "method": "Plane-wave PAW DFT in VASP 6.6.1, with the potentials In_d, Ga_d_GW, Zn, O and H, at 450 eV, in a periodic amorphous cell of about 72 metal atoms, made self-consistent at the one k-point (¼, ¼, ¼). Each run begins with a rough one in PBEsol, which in a charged cell gives a BRMIX warning, as it starts from neutral atoms. Every run is a single point at a structure that r²SCAN relaxed in our DFT code, in a cell that a learned potential had quenched. A defect's structure is a minimum from a search about one site. It needn't be the lowest there, nor its charge the stable one. The cell has one defect for about 100 O, and a uniform background cancels any charge. Its O are matched to the perfect film's by the least movement, which also names any vacant site, and a distance from the defect is from the nearest of that site and its H. r²SCAN and LAK are meta-GGAs, and HSE06 is a screened hybrid. A quadrupole coupling, as NMR sees it, is C_Q = eQV_zz/h, where V_zz is the largest principal value in size of the electric field gradient at the nucleus, with the atoms at rest and no spin. η is that tensor's asymmetry, from 0 to 1, and near 1 the sign of C_Q means little. Q is 2.85783 for ²H, −25.58 for ¹⁷O, 772 for ¹¹⁵In, 107 for ⁷¹Ga and 122 for ⁶⁷Zn, in mb (Pyykkö, Mol. Phys. 116, 1328, 2018), the last good to 8%. The cores are frozen, so their polarisation is left out. The atoms described are any H, any hydroxyl's O, the nearest metal to any H on metal and, where electrons are trapped, the nearby metal or pair of metals whose spheres gain most s electrons in r²SCAN. Beside an H, those must also match the metals that hold the electrons in our DFT code. If that leaves no O or no metal, the most changed one is added, which is that within 4 Å whose 1s level the defect moves most, up or down. In, Ga and Zn count as bonded to O within 2.65, 2.35 and 2.5 Å, and to H within 2.45, 2.2 and 2.25, and H to O within 1.3.", "film's_making": "The film is modelled by 6 cubic, periodic and stoichiometric cells of 156 atoms, with no surface and no hydrogen of their own. A learned potential cooled each from a melt, at 10 K/ps from 1,900 to 700 K, at no pressure. 2 more of this film's cells were dropped for beginning to crystallise. r²SCAN relaxed the cells to zero pressure, though a cube keeps a shear stress of about 1 GPa, and aged them: it put a vacancy (neutral, and +2) or a proton at each O, or a hydride beside each metal atom, relaxed, undid that and relaxed again, and kept any form that was over 0.04 eV lower with no O–O or metal–metal bond. A wider search can still find lower ones. A sputtered or ALD film isn't made so, and its structure may differ.", "known_errors": "Against PySCF's r²SCAN with all electrons in 11 small molecules, the gradients at In, Ga and Zn were on average 10 to 12% too small with the usual potentials, and 2 to 4% with semicore ones, which free the next s and p shells. With either they were about 4% too small at O, and 3% too large at H. In four cells of amorphous InGaZnO₄, semicore potentials raised In's by 10%, Ga's by 9% and Zn's by 4%. No value here is corrected for that. In five defects' cells with the usual potentials, a cutoff of 600 eV or four k-points moved an element's in r²SCAN by under 1% on average. No larger cell was tried, and no second code has repeated a film.", "lab_check": "Against seven measured couplings of Zn, Ga and O in crystalline oxides and hydroxides, r²SCAN's median miss was 20%, which misses our bar of 15%, LAK's 20% and HSE06's 18%. r²SCAN's were 20 to 26% too small at three Ga, 43% at the one Zn, and up to 17% too large at three O. With semicore potentials, which we tried afterwards, its median miss was 18%. We found none at In or H, or in a film.", "series": "Quadrupole couplings: single H atoms in oxygen vacancies in amorphous In–Ga–Zn oxide (In:Ga:Zn = 1:1:4)", "cell": {"name": "cell 4, site 118", "atoms_with_no_defect": "In12 Ga12 Zn48 O84", "side_Å": 12.52, "film's_density_g/cm³": 5.7}, "charge": "+1", "hydrogen_is": "H on metal", "metals_about_the_vacant_site_in_the_perfect_film": "GaZn2", "atoms_within_4_Å_of_the_defect_or_described_below,_by_their_numbers_in_this_cell,_xyz_in_Å": "the vacant site: -0.20 0.20 0.03; H 155: 0.00 0.00 0.00; Ga 18: 0.28 -1.54 0.69; Zn 59: 1.41 0.71 -0.73; Zn 34: -2.10 1.36 -0.47; O 148: -2.83 -0.37 -0.56; O 102: 1.88 -1.42 1.50; O 151: 0.29 -2.87 -0.58; O 154: 1.93 -0.50 -2.24; O 88: -1.02 -2.23 1.76; O 101: 1.17 2.57 -1.31; Zn 68: 0.92 -2.18 -2.25; O 139: 3.16 0.90 0.05; O 122: 1.62 2.50 2.02; In 4: -3.03 -1.90 0.94; O 81: -2.13 2.67 -1.81; O 143: -0.18 1.10 -3.51; O 106: -2.95 2.49 0.81; Zn 47: 1.08 3.60 0.43; Zn 28: -0.36 2.79 -2.56; O 90: -0.90 -2.30 -3.00", "nuclei": [{"nucleus": "²H of atom 155", "is": "an H on metal", "neighbours_(and_how_many_O_each_metal_has)": "Ga at 1.71 Å (3 O), Zn at 1.74 Å (3 O); nearest O at 2.79 and 2.91 Å", "C_Q_MHz": {"r²SCAN": 0.049, "LAK": 0.051, "HSE06": 0.051}, "η": {"r²SCAN": 0.72, "LAK": 0.72, "HSE06": 0.73}}, {"nucleus": "¹⁷O of atom 148", "is": "the most changed O within 4 Å", "neighbours_(and_how_many_O_each_metal_has)": "Zn at 1.88 Å (3 O), Zn at 2.11 Å (4 O), In at 2.15 Å (6 O), In at 2.21 Å (6 O)", "from_the_defect_Å": 2.75, "in_the_perfect_film": "Zn at 1.99 Å (4 O), Zn at 2.00 Å (4 O), In at 2.13 Å (6 O), In at 2.17 Å (6 O)", "moved_from_there_Å": 0.13, "in_the_perfect_film_in_r²SCAN": {"C_Q_MHz": 2.37, "η": 0.38}, "C_Q_MHz": {"r²SCAN": -1.82, "LAK": -1.62, "HSE06": -1.92}, "η": {"r²SCAN": 0.79, "LAK": 0.88, "HSE06": 0.78}}, {"nucleus": "⁷¹Ga of atom 18", "is": "the nearest metal to an H on metal", "neighbours": "O at 1.80, 1.82 and 1.84 Å; H at 1.71 Å; nearest metal Zn at 2.89 Å", "from_the_defect_Å": 1.71, "in_the_perfect_film": "O at 1.82, 1.82, 1.83 and 1.88 Å; nearest metal Ga at 2.97 Å", "moved_from_there_Å": 0.15, "in_the_perfect_film_in_r²SCAN": {"C_Q_MHz": 13.3, "η": 0.58}, "C_Q_MHz": {"r²SCAN": -17.2, "LAK": -17.1, "HSE06": -17.8}, "η": {"r²SCAN": 0.78, "LAK": 0.78, "HSE06": 0.8}}], "other_atoms_within_4_Å": {"columns": "the atom (and its neighbours), its distance from the defect in Å, C_Q in MHz in the perfect film in r²SCAN, the same here in r²SCAN, LAK and HSE06, and η here in r²SCAN", "rows": ["Zn 59 (3 O and 1 H, was 4 O) 1.74 -21.4 12.6 12.7 12.9 0.15", "Zn 34 (3 O, was 4 O) 2.28 -19.2 46.6 47.3 47.4 0.35", "O 102 (InGaZn) 2.79 5.12 5.18 4.83 5.38 0.60", "O 151 (InGaZn) 2.94 -3.96 -4.22 -4.00 -4.44 0.65", "O 154 (GaZn2, was GaZn3) 3.00 2.62 2.44 2.33 2.53 0.49", "O 88 (InGa2) 3.02 4.87 5.15 4.82 5.32 0.48", "O 101 (Zn4) 3.05 1.78 1.31 1.27 1.36 0.89", "Zn 68 (4 O) 3.27 -14.2 11.9 12.0 12.2 0.96", "O 139 (GaZn2) 3.29 5.49 5.72 5.41 5.88 0.53", "O 122 (InGaZn) 3.55 5.22 5.03 4.61 5.25 0.46", "In 4 (6 O) 3.64 -194 -154 -153 -162 0.02", "O 81 (Zn4) 3.64 2.06 2.18 -2.06 2.34 0.95", "O 143 (GaZn2) 3.66 4.33 4.03 3.63 4.25 0.37", "O 106 (InZn3) 3.66 -2.27 2.41 2.25 -2.57 0.98", "Zn 47 (4 O) 3.66 -13.2 -12.5 -12.7 -13.2 0.12", "Zn 28 (4 O) 3.68 9.5 -10.7 -10.9 -11.1 0.87", "O 90 (In2GaZn) 3.89 3.60 3.81 3.58 3.98 0.43"]}, "run_times": ["r²SCAN ground state, with core levels and field gradients, in VASP, 2 runs (156 atoms): 478 to 666 s each on 16 vCPUs (AMD EPYC).", "LAK ground state, with core levels and field gradients, in VASP (156 atoms): 1,114 s on 16 vCPUs (AMD EPYC).", "HSE06 ground state, with core levels and field gradients, in VASP (156 atoms): 1,567 s on 16 vCPUs (Intel Xeon)."]}